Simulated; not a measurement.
{"property": "formation energy and charge levels of a defect in a 2D semiconductor or insulator", "host": "monolayer WSe₂ (2H)", "formula": "WSe2", "defect": "Tl on a site of W", "symbol": "Tl_W", "series": ["Atoms on a site of W, in monolayer WSe₂, with what is put in changing", "Monolayers with Tl on the site of a cation, with the host changing"], "method": "Plane-wave PAW DFT in our DFT code, on a free-standing monolayer that repeats only in its plane, with no symmetry and no vibrations. r²SCAN+rVV10 made 64 rough relaxations in a cell of 48 sites at one k-point, from different sites, remade bonds, random moves and net spins, and from the lowest neutral shapes among 120 relaxations in a learned potential. The search had no starts from the learned potential PET-MAD. In 3,051 other cases its starts gave a neutral form over 0.1 eV (4% of a typical gap) below the other first starts' in 1.0%, and such a form of another defect in 2.4%. That test covered only neutral states. r²SCAN+rVV10 relaxed the lowest few at each charge in the main cell of 108 sites at Γ, and HSE06, which has no dispersion here, relaxed the lowest few of those, and each charge's shape at the next. r²SCAN+rVV10 also tried HSE06's lowest. rev-vdW-DF2 relaxed only r²SCAN+rVV10's lowest, or failing that HSE06's. Each of these three functionals has its own lattice, which is held. Forces were brought under 0.025 eV/Å. The charges from −2 to +2 were tried. The screened hybrid is a single point on HSE06's structure. It is r²SCAN with a share of exact exchange that follows the sheet's calculated screening, from 6% at short range to 100% at long range. Spin–orbit coupling is only in the values that name it, which are single points with any moment along the normal. Each listed charge's lowest state in the main cell was tested by our DFT code's search for lower electronic states. A charged cell is corrected to a lone defect by our own form of the dielectric-slab correction (after Komsa and others, Phys. Rev. X 4, 031044), with r²SCAN+rVV10's static polarisabilities and the far atoms' potentials.", "lab_check_and_known_error": "This kind missed its lab check for levels, sites and ionisation energies, and passed it for the type of doping. The levels were measured by tunnelling in Mo and W dichalcogenides on substrates, while these sheets are free, and are themselves uncertain by 0.1 to 0.35 eV. With spin–orbit shifts added, HSE06's one-electron levels missed 21 measured depths by 0.30 eV on average (14% of the gap, against a mark of 10%), mostly by being shallower, and ordered 87% of clearly different pairs rightly. Its charge transition levels missed 12 by 0.29 eV (15%), the screened hybrid's by 0.27 (14%), and both ordered only 55% rightly. HSE06 had the measured type of doping in 24 of 26 cases, and the site, shape or spin in 10 of 14, some of them measured on thicker crystals, and two hosts' ionisation energies missed by 3% on average. Before doubtful measurements were set aside those were 25 of 29, 10 of 15 and, for three hosts, 6%. No formation energy was checked against a measurement. In r²SCAN+rVV10, and mostly in Mo and W dichalcogenides, a cell about twice as large moved formation energies and levels by 0.02 eV on average (under 1% of the mean energy or gap), though a shallow carrier's can move by 0.2. In that functional VASP repeated 49 formation energies to 0.02 eV on average (0.7% of their mean size), and 99 levels to under 0.01 eV (0.3% of the gap). In 59 cases from across this kind, a search with three times the starts found an HSE06 state that was over 0.1 eV lower (4% of a typical gap) at 10 of 195 charges, by up to 0.85 eV, though at none in a Mo or W dichalcogenide.", "definitions": "A defect counts as named while its guests stay near their sites and no other atom leaves its own by most of a bond. Other defects of the same atoms, such as swaps, weren't searched in full. Charge transition levels are thermodynamic, between the lowest shapes and spins found at each charge, and include the weakly screened energy of charging a sheet in vacuum. Of the band gaps, only the screened hybrid's and G₀W₀'s have that energy too, so a level just beyond another method's edge (a negative depth) can be inside a free sheet's gap. The screened hybrid's depths can be a few tenths of an eV too large, as its gap is mostly wider than G₀W₀'s and lacks spin–orbit coupling. A substrate or a dielectric would narrow the gap, and make donors and acceptors shallower. A carrier spreads over the cell if its mean weight on the outer half of the atoms is over 60% of that on all. A charge that is only such a carrier isn't counted, and a method that doesn't hold a charge has no value for its levels. A defect that is positive at mid-gap acts as a donor, and one that is negative as an acceptor, while a neutral one may still be a deep trap. There two charges are given where a level lies within 0.1 eV, and a neutral defect's spread carrier counts as given up. The screening length is 2π times the in-plane polarisability. One-electron levels are Kohn–Sham eigenvalues above that method's valence band, aligned by the far atoms with no charge correction. They're among the ten bands on either side of the last filled one, less those that spread over the cell. Without spin or spin–orbit coupling each holds two electrons. HSE06's solid reservoirs have r²SCAN+rVV10's cells, which are scaled to its own minimum unless they hold layers, chains or molecules. In a limit that is rich in one of the host's elements, the monolayer sets the other's, and no further compound is considered. A method in which the monolayer is unstable against its elements has no such limits. Heights count from the bent sheet, and nearest atoms are in Å from the defect's middle, with z along the normal. Moments are Hirshfeld's. A small v is a vacancy.", "notes": ["Tl_W(+1) has another spin within 0.05 eV in HSE06, so its spin is undecided.", "Tl_W(0) has another spin within 0.05 eV in HSE06, so its spin is undecided.", "Tl_W(-1) has another spin within 0.05 eV in HSE06, so its spin is undecided.", "In HSE06 the level to the charge +2 lies well inside the valence band, and isn't listed.", "In HSE06 the charge +1 is stable over less than 0.15 eV, which is within the method's error.", "In HSE06 the charge -2 is stable over less than 0.15 eV, which is within the method's error."], "host_values": {"lattice_constants_Å": {"HSE06": [3.287], "r²SCAN+rVV10": [3.299], "rev-vdW-DF2": [3.304]}, "bonds_in_HSE06_Å": {"W–Se": [2.52]}, "band_gap_eV": {"HSE06": 2.08, "screened hybrid": 2.58, "r²SCAN+rVV10": 1.7, "rev-vdW-DF2": 1.6, "r²SCAN+rVV10 with spin–orbit coupling": 1.41, "G₀W₀ from r²SCAN, on HSE06's structure": 2.35}, "valence_band_from_the_vacuum_eV": {"HSE06": -5.47, "screened hybrid": -5.77, "r²SCAN+rVV10": -5.34, "rev-vdW-DF2": -5.31, "r²SCAN+rVV10 with spin–orbit coupling": -5.09}, "static_screening_length_in_r²SCAN+rVV10_Å": 44.1, "formation_energy_eV_per_formula_unit": {"HSE06": -1.94, "r²SCAN+rVV10": -1.62, "rev-vdW-DF2": -1.48}}, "formation_energy_when_neutral_eV": {"from hcp Tl and bcc W": {"HSE06": 5.93, "r²SCAN+rVV10": 5.45, "rev-vdW-DF2": 5.55}, "on the two limits": "They are lower bounds, since a guest's own compounds with the host's elements may form first, which can raise them by several eV.", "W-rich, with Tl from hcp Tl": {"HSE06": 5.93, "r²SCAN+rVV10": 5.45, "rev-vdW-DF2": 5.55}, "Se-rich, with Tl from hcp Tl": {"HSE06": 3.99, "r²SCAN+rVV10": 3.83, "rev-vdW-DF2": 4.07}}, "charge_with_the_Fermi_level_at_mid_gap": {"HSE06": "0", "screened hybrid": "0", "r²SCAN+rVV10": "0", "rev-vdW-DF2": "0"}, "charges_stable_within_the_gap": {"HSE06": [1, 0, -1, -2], "screened hybrid": [1, 0, -1, -2]}, "charge_transition_levels": [{"transition": "(+1/0)", "from_the_vacuum_eV": {"HSE06": -5.38, "screened hybrid": -5.4, "r²SCAN+rVV10": -5.38, "rev-vdW-DF2": -5.34, "r²SCAN+rVV10 with spin–orbit coupling": -5.27}, "above_the_valence_band_eV": {"HSE06": 0.09, "screened hybrid": 0.37, "r²SCAN+rVV10": -0.04, "rev-vdW-DF2": -0.02, "r²SCAN+rVV10 with spin–orbit coupling": -0.18}, "below_the_conduction_band_eV": {"HSE06": 1.98, "screened hybrid": 2.21, "r²SCAN+rVV10": 1.74, "rev-vdW-DF2": 1.62, "r²SCAN+rVV10 with spin–orbit coupling": 1.59}}, {"transition": "(0/-1)", "from_the_vacuum_eV": {"HSE06": -4.22, "screened hybrid": -4.24, "r²SCAN+rVV10": -4.27, "rev-vdW-DF2": -4.36, "r²SCAN+rVV10 with spin–orbit coupling": -4.26}, "above_the_valence_band_eV": {"HSE06": 1.26, "screened hybrid": 1.53, "r²SCAN+rVV10": 1.08, "rev-vdW-DF2": 0.96, "r²SCAN+rVV10 with spin–orbit coupling": 0.83}, "below_the_conduction_band_eV": {"HSE06": 0.82, "screened hybrid": 1.05, "r²SCAN+rVV10": 0.62, "rev-vdW-DF2": 0.64, "r²SCAN+rVV10 with spin–orbit coupling": 0.58}}, {"transition": "(-1/-2)", "from_the_vacuum_eV": {"HSE06": -3.4, "screened hybrid": -3.43, "r²SCAN+rVV10": -3.46, "rev-vdW-DF2": -3.55, "r²SCAN+rVV10 with spin–orbit coupling": -3.45}, "above_the_valence_band_eV": {"HSE06": 2.07, "screened hybrid": 2.34, "r²SCAN+rVV10": 1.88, "rev-vdW-DF2": 1.76, "r²SCAN+rVV10 with spin–orbit coupling": 1.64}, "below_the_conduction_band_eV": {"HSE06": 0.0, "screened hybrid": 0.24, "r²SCAN+rVV10": -0.18, "rev-vdW-DF2": -0.16, "r²SCAN+rVV10 with spin–orbit coupling": -0.23}}], "agreement_of_the_methods": "HSE06, r²SCAN+rVV10 and rev-vdW-DF2 agree on the sign of the formation energy from the elements, and span 0.48 eV, or 8% of the largest. HSE06, screened hybrid, r²SCAN+rVV10 and rev-vdW-DF2 agree on its charge at mid-gap. From the vacuum, the 4 functionals' (+1/0) levels span 0.06 eV, or 3% of HSE06's gap. From the vacuum, the 4 functionals' (0/-1) levels span 0.14 eV, or 7% of HSE06's gap. From the vacuum, the 4 functionals' (-1/-2) levels span 0.15 eV, or 7% of HSE06's gap.", "states": [{"charge": 1, "method": "HSE06", "net_spin_μB": 2, "structure": "One Tl lies on a site of W, with 6 Se at 2.72 (×2) and 2.74 (×4) Å and 6 W at 3.45 (×4) and 3.47 (×2) Å.", "largest_moments_μB": ["W 0.39", "W 0.39", "W 0.35", "W 0.35", "Tl 0.07", "W 0.06", "W 0.06"], "Bader_charges_e": ["Tl +0.76"], "one_electron_levels_in_the_gap_eV": {"HSE06": ["0.12 (×2): up, filled, 66% on W, 32% on Se", "0.68: up, empty, 64% on W, 32% on Se", "1.66: up, empty, 71% on W, 28% on Se", "1.84: up, empty, 56% on Se, 30% on W, 14% on Tl", "2.07: up, empty, 55% on W, 45% on Se", "0.76: down, empty, 63% on W, 34% on Se", "1.01: down, empty, 64% on W, 33% on Se", "1.14: down, empty, 67% on W, 28% on Se, 6% on Tl", "1.93: down, empty, 58% on Se, 31% on W, 12% on Tl", "1.97: down, empty, 64% on W, 35% on Se"], "r²SCAN+rVV10 with spin–orbit coupling": ["0.19: empty", "0.35: empty", "0.47: empty", "0.54: empty", "1.07: empty", "1.25: empty", "1.30: empty", "1.39: empty"]}, "charge_correction_eV": 0.71, "nearest_atoms": ["Tl 0.00 0.00 0.00", "Se 1.84 -1.06 -1.69", "Se 1.84 -1.07 1.70", "Se 0.04 2.16 -1.69", "Se -1.85 -1.11 1.69", "Se 0.04 2.16 1.70", "Se -1.85 -1.11 -1.69", "W 1.76 -2.97 0.00", "W 3.45 -0.04 0.00", "W -1.62 3.03 0.00", "W -3.44 -0.11 0.00", "W 1.73 3.01 0.00", "W -1.75 -3.00 0.00"], "next_states_found": [{"higher_by_eV": {"HSE06": 0.01}, "net_spin_μB": 0, "structure": "One Tl lies on a site of W, with 6 Se at 2.72 (×2) and 2.74 (×4) Å and 6 W at 3.44 (×3) and 3.47 (×3) Å. Its moments are opposed (a broken-symmetry state), so this isn't a true gap between multiplets."}]}, {"charge": 0, "method": "HSE06", "net_spin_μB": 3, "structure": "One Tl lies on a site of W, with 6 Se at 2.73 Å and 6 W at 3.45 Å.", "largest_moments_μB": ["W 0.38", "W 0.38", "W 0.38", "W 0.38", "W 0.38", "W 0.38", "Tl 0.11"], "Bader_charges_e": ["Tl +0.78"], "one_electron_levels_in_the_gap_eV": {"HSE06": ["0.16: up, filled, 67% on W, 28% on Se", "0.22 (×2): up, filled, 64% on W, 34% on Se", "1.66: up, empty, 71% on W, 28% on Se", "1.92: up, empty, 53% on Se, 34% on W, 12% on Tl", "1.19 (×2): down, empty, 62% on W, 35% on Se", "1.27: down, empty, 70% on W, 24% on Se, 7% on Tl", "2.05: down, empty, 56% on Se, 34% on W, 10% on Tl"], "r²SCAN+rVV10 with spin–orbit coupling": ["0.18: filled", "0.52: empty", "0.63: empty", "0.68: empty", "1.11: empty", "1.30: empty", "1.38: empty"]}, "nearest_atoms": ["Tl 0.00 0.00 0.00", "Se -1.85 -1.07 1.69", "Se 0.00 2.14 1.69", "Se 0.00 2.14 -1.69", "Se 1.85 -1.07 1.69", "Se 1.85 -1.07 -1.70", "Se -1.86 -1.07 -1.70", "W 3.45 -0.05 0.00", "W 1.77 -2.96 0.00", "W 1.68 3.01 0.00", "W -1.77 -2.96 0.00", "W -1.68 3.01 0.00", "W -3.45 -0.05 0.00"], "next_states_found": [{"higher_by_eV": {"HSE06": 0.05}, "net_spin_μB": 1, "structure": "One Tl lies on a site of W, with 6 Se at 2.73 Å and 6 W at 3.45 Å. Its moments are opposed (a broken-symmetry state), so this isn't a true gap between multiplets."}]}, {"charge": -1, "method": "HSE06", "net_spin_μB": 2, "structure": "One Tl lies on a site of W, with 6 Se at 2.71 (×4) and 2.75 (×2) Å and 6 W at 3.43 (×2) and 3.46 (×4) Å.", "largest_moments_μB": ["W 0.42", "W 0.42", "W 0.34", "W 0.34", "Tl 0.08", "W 0.07", "W 0.07"], "Bader_charges_e": ["Tl +0.80"], "one_electron_levels_in_the_gap_eV": {"HSE06": ["0.30: up, filled, 66% on W, 30% on Se", "0.35: up, filled, 62% on W, 37% on Se", "0.60: up, filled, 66% on W, 31% on Se", "1.80: up, empty, 66% on W, 33% on Se", "2.03: up, empty, 51% on Se, 40% on W, 10% on Tl", "0.64: down, filled, 64% on W, 33% on Se", "1.34 (×2): down, empty, 64% on W, 31% on Se"], "r²SCAN+rVV10 with spin–orbit coupling": ["0.06: filled", "0.22: filled", "0.41 (×2): filled", "0.68: empty", "0.77: empty", "1.24: empty", "1.40: empty"]}, "charge_correction_eV": 0.76, "nearest_atoms": ["Tl 0.00 0.00 0.00", "Se -1.82 -1.09 1.69", "Se 1.82 -1.09 1.69", "Se -1.82 -1.09 -1.69", "Se 1.82 -1.09 -1.69", "Se 0.00 2.16 -1.70", "Se 0.00 2.16 1.70", "W 3.43 -0.09 0.00", "W -3.43 -0.09 0.00", "W -1.70 -3.00 0.00", "W 1.70 -3.00 0.00", "W 1.67 3.03 0.00", "W -1.67 3.03 0.00"], "next_states_found": [{"higher_by_eV": {"HSE06": 0.02}, "net_spin_μB": 0, "structure": "One Tl lies on a site of W, with 6 Se at 2.71 (×4) and 2.75 (×2) Å and 6 W at 3.43 (×4) and 3.47 (×2) Å. Its moments are opposed (a broken-symmetry state), so this isn't a true gap between multiplets."}]}, {"charge": -2, "method": "HSE06", "net_spin_μB": 1, "structure": "One Tl lies on a site of W, with 6 Se at 2.69 (×2) and 2.73 (×4) Å and 6 W at 3.44 (×2) and 3.46 (×4) Å.", "largest_moments_μB": ["W 0.40", "W 0.40", "W 0.08", "W -0.06", "W -0.06"], "Bader_charges_e": ["Tl +0.81"], "one_electron_levels_in_the_gap_eV": {"HSE06": ["0.02: up, filled, 85% on Se, 11% on W", "0.08: up, filled, 85% on Se, 10% on W, 5% on Tl", "0.47: up, filled, 62% on W, 34% on Se", "0.71: up, filled, 64% on W, 34% on Se", "0.78: up, filled, 66% on W, 29% on Se", "1.93: up, empty, 60% on W, 39% on Se", "0.02: down, filled, 85% on Se, 11% on W", "0.12: down, filled, 85% on Se, 10% on W, 5% on Tl", "0.73: down, filled, 62% on W, 36% on Se", "0.80: down, filled, 66% on W, 29% on Se", "1.46: down, empty, 64% on W, 32% on Se"], "r²SCAN+rVV10 with spin–orbit coupling": ["0.26: filled", "0.47 (×2): filled", "0.57 (×2): filled", "0.84: empty", "1.36: empty"]}, "charge_correction_eV": 3.01, "nearest_atoms": ["Tl 0.00 0.00 0.00", "Se 1.81 -1.05 1.69", "Se 1.81 -1.05 -1.69", "Se -1.85 -1.10 1.68", "Se 0.02 2.15 -1.69", "Se -1.85 -1.10 -1.68", "Se 0.02 2.15 1.69", "W 3.43 -0.01 0.00", "W 1.72 -2.98 0.00", "W -1.65 3.04 0.00", "W -3.46 -0.10 0.00", "W 1.72 3.00 0.00", "W -1.74 -3.00 0.00"]}], "run_times": ["r²SCAN+rVV10 single point in our DFT code (48 atoms): 18 s on 4 vCPUs (AMD EPYC).", "r²SCAN+rVV10 rough relaxations of the search, up to eight in turn, in our DFT code, 18 runs (48 atoms): 44 to 1,672 s each on 4 vCPUs (AMD EPYC 9755).", "relaxations with a learned potential, and not DFT (48 atoms): 3 s on one shared H100.", "r²SCAN+rVV10 single point in our DFT code, 7 runs (108 atoms): 36 to 199 s each on 16 vCPUs (AMD EPYC, AMD EPYC 9755, Intel Xeon 6975P-C).", "r²SCAN+rVV10 relaxation in our DFT code, 11 runs (108 atoms): 169 to 370 s each on 16 vCPUs (AMD EPYC 9755).", "HSE06 single point in our DFT code (108 atoms): 14 s on one H200.", "HSE06 relaxation in our DFT code, 10 runs (108 atoms): 13 to 30 s each on one H100.", "HSE06 search for a lower electronic state in our DFT code, 5 runs (108 atoms): 42 to 59 s each on one H100.", "r²SCAN+rVV10 search for a lower electronic state in our DFT code, 7 runs (108 atoms): 486 to 3,174 s each on 16 vCPUs (AMD EPYC 9755, Intel Xeon 6975P-C).", "screened hybrid single point in our DFT code (108 atoms): 24 s on one H100.", "screened hybrid single point with a search for a lower electronic state in our DFT code, 5 runs (108 atoms): 98 to 135 s each on one H100.", "rev-vdW-DF2 single point in our DFT code (108 atoms): 27 s on 16 vCPUs (AMD EPYC).", "rev-vdW-DF2 relaxation with a search for a lower electronic state in our DFT code, 5 runs (108 atoms): 327 to 556 s each on 16 vCPUs (AMD EPYC 9755).", "r²SCAN+rVV10 spin–orbit single point in our DFT code (108 atoms): 14 s on one H100.", "r²SCAN+rVV10 spin–orbit single point with a search for a lower electronic state in our DFT code, 5 runs (108 atoms): 46 to 101 s each on one H100."]}